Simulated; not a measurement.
{"formula": "SrB2O4", "space_group": "P2_1/c", "property": "band gap", "method": {"name": "HSE06, without phonons or spin–orbit coupling, but for the values that name the coupling", "program": "dft"}, "structure": {"cell": {"a": 5.369, "b": 11.353, "c": 4.893, "beta": 108.97}, "sites": [["Sr", "4e", 0.1872, 0.1037, 0.3277], ["B", "4e", 0.2711, 0.7289, 0.8001], ["B", "4e", 0.4623, 0.5846, 0.5508], ["O", "4e", 0.1106, 0.7377, 0.9951], ["O", "4e", 0.2908, 0.0108, 0.8607], ["O", "4e", 0.3668, 0.6084, 0.7917], ["O", "4e", 0.4983, 0.69, 0.4071]], "relaxed_in": "r²SCAN", "starting_structure": "a guess, made by putting other elements into another crystal's structure, and relaxing or resizing it with learned potentials"}, "values": {"band_gap_eV": 8.09, "gap_type": "direct", "valence_top_at": "Γ", "conduction_bottom_at": "Γ", "least_direct_gap_eV": 8.09, "band_gap_with_spin_orbit_eV": 8.09}, "ground_state": {"method": "r²SCAN", "program": "dft", "energy_above_hull_meV_per_atom": 0, "band_gap_eV": 6.97, "magnetic_order": "none"}, "notes_on_the_results": {"notes": ["Spin–orbit coupling doesn't change the gap in r²SCAN on this structure, and so is taken not to change HSE06's."], "on_the_method": {"known_error": "In our tests on 19 crystals other than halides to which it gave over 6 eV, HSE06 missed the measured gap, mostly an edge of absorption, by 0.65 eV on average, and was usually too narrow."}}, "run_times": {"this_property": ["HSE06 single point with band energies (28 atoms, 20 k-points, bands at 9 k-points): 29 s on 16 vCPUs (AMD EPYC).", "r²SCAN+SOC single point with band energies (28 atoms, 40 k-points, with a search for the band edges over many further k-points): 27 s on 16 vCPUs (AMD EPYC).", "Together these used 15 vCPU-minutes.", "Of these, the runs added for a study of the band edges with spin–orbit coupling (methods run: r²SCAN+SOC) used 7.2 vCPU-minutes.", "A calculation may also rest on runs that weren't added for it."]}}